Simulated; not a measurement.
{"material": "amorphous SiO₂/largely crystalline HfO₂ with an oxide layer of 75% Al and 25% P", "family": "dipole layers between amorphous silica and largely crystalline hafnia", "design": {"dopant": "Al", "codopant": "P", "share": 25}, "added_cations_1e14_per_cm2": {"Al": 5.44, "P": 1.81}, "method": "Learned potentials made this structure. NEP89 quenched the two films, and PET-MAD relaxed them, and then, with every mass set to 25 u, melted the middle of the stack at 5000 K, held it at 3200 K for 4.5 ps, cooled it to 1400 K in 9 ps and then to 100 K, and relaxed it. r²SCAN at 500 eV (PAW, Γ point, dipole correction) then relaxed it for up to 12 steps, towards 0.12 eV/Å. Atoms tagged 0 stayed where the potentials put them, and those tagged 2 moved as one body. The undoped stacks' and crystalline oxides' values were calculated beforehand in the DFT code, with the same PAW files. A threshold shift is the vacuum step of a blank, which is the same stack with a layer of HfO₂, less this stack's. In trials with P alone, no chain of bonds joined the silica to the hafnia in 3 of 16 cells. The shift of such a cell is that of two separate faces with the oxide between them, and not of a bonded gate stack.", "check_against_measurements": "This method missed its check: for six elements, differences between mean shifts were 0.32 V off, where 0.25 was allowed and predicting no change gives 0.44. That supports a large change's direction, and not its size. The other quantities are unchecked. Measured with Al alone, in other stacks: +40 mV for each 10¹⁴/cm² (Suarez-Segovia et al., IEEE Electron Device Letters), and +0.12 V for 0.56 nm of its oxide (Zheng et al., IEEE Transactions on Electron Devices, 2022). No measured shift was compared for P.", "limits": "There is no silicon channel, gate metal or fixed charge, and the layer was put at the interface by hand. The potentials have no explicit long-range electrostatics. PET-MAD's energies favour large dipoles more than r²SCAN's do, so it probably exaggerates differences between layers. The slab's free faces can set its gap. The melt's height is fixed by an assumed volume for each oxide, which the added thickness mostly repeats.", "note": "This is one small glass. Its step scatters from glass to glass by 0.6 to 1.2 V, depending on the layer, so only the mean of many is a prediction. A state's shares are as the DFT code divides it among the atoms, and another division would give other shares.", "zero_of_the_shifts": "The blank only adds HfO₂ to HfO₂, which should shift nothing, yet its vacuum step lies 0.26 ± 0.05 V from that of the stack with no layer, for an unknown cause. So the zero of these shifts is unsure by about that much, and those from the blank were mostly more negative than the measured ones.", "threshold_shift_of_all_cells_V": {"mean": 0.041, "standard_error": 0.094, "cells": 127, "mean_from_the_stack_with_no_layer": 0.302}, "r2SCAN": {"vacuum_step_hafnia_less_silica_eV": -1.27, "slab_gap_eV": 3.701, "highest_filled_state_shares": {"O": 0.96, "Si": 0.03, "Hf": 0.0, "Al": 0.01, "P": 0.0}, "lowest_empty_state_shares": {"O": 0.39, "Si": 0.0, "Hf": 0.6, "Al": 0.0, "P": 0.0}, "threshold_shift_V": -0.279, "largest_force_left_eV_per_angstrom": 0.11, "dopants": {"Al": {"effective_coordination_number": 3.99, "oxygen_bond_angstrom": 1.772, "share_of_its_oxygens_on_Si": 0.35, "share_of_its_oxygens_on_Hf": 0.4}, "P": {"effective_coordination_number": 3.99, "oxygen_bond_angstrom": 1.533, "share_of_its_oxygens_on_Si": 0.25, "share_of_its_oxygens_on_Hf": 0.38}}, "Si_O_Si_bridges": 44, "oxygens_on_one_Si": 8, "O_O_bonds": 0}, "structure_from_the_learned_potentials": {"cell_angstrom": [10.5, 10.5, 29.0], "elements": "O O Si O O O O O O O Si O O O Si Si O O Si Si O O Si Si O O Si O Si Si O Si Si Si Si Si O Si Si O Si O Si O O O O O Si O O O O O O Si O O O O O O O Si O O Si O O O O O Hf O O Hf O O O O O Hf Hf Hf O Hf O O O O Hf O O O Hf O O Hf Hf O O O O O O O Hf O O O Hf Hf Hf O O O O O O O O Hf O O O Hf Hf Hf O Hf O Hf O O Hf O O O O Hf Hf Hf O O O Al O O Al O O O O O Al O O O O O P Al Al Al O P", "tags": "0101110100101101000010010111110001110000000001010000111101111101111110002112122122111122222122111122112112122111211221212211211212222112112212211111111111111111111111", "positions_angstrom": [[8.918, 8.432, 8.334], [2.529, 8.634, 11.94], [9.775, 1.052, 7.1], [7.82, 10.018, 9.964], [9.758, 8.474, 10.866], [6.195, 0.708, 11.461], [4.837, 8.443, 7.932], [9.65, 6.787, 12.821], [6.283, 1.078, 8.548], [0.777, 1.049, 6.513], [6.034, 7.249, 11.109], [5.702, 6.305, 5.504], [1.187, 10.015, 10.038], [4.98, 6.71, 9.957], [7.134, 6.383, 6.376], [1.943, 8.907, 13.433], [3.78, 4.45, 5.249], [2.109, 9.531, 5.388], [1.842, 8.138, 6.23], [5.511, 2.351, 7.902], [0.345, 9.14, 13.25], [2.535, 3.349, 7.203], [4.111, 5.93, 5.9], [8.161, 3.742, 10.408], [6.579, 3.515, 7.68], [5.931, 9.919, 14.068], [0.64, 1.003, 9.745], [4.042, 4.66, 11.741], [9.575, 8.399, 12.484], [8.494, 8.569, 9.86], [4.159, 5.885, 7.523], [8.142, 3.76, 7.402], [2.794, 3.078, 8.772], [1.416, 1.689, 12.315], [2.467, 4.504, 11.399], [10.229, 5.325, 12.435], [8.94, 2.442, 6.801], [2.239, 0.499, 6.086], [9.228, 8.556, 6.744], [8.087, 7.658, 5.974], [5.133, 6.892, 8.367], [8.111, 5.044, 6.376], [3.501, 2.99, 5.938], [4.367, 2.756, 8.971], [4.866, 2.257, 6.428], [0.268, 1.689, 11.175], [2.849, 6.98, 5.581], [6.601, 4.209, 10.64], [3.508, 9.333, 8.262], [3.264, 0.193, 7.368], [6.653, 6.576, 7.918], [2.259, 8.384, 7.799], [7.468, 7.416, 10.359], [1.251, 5.518, 11.755], [2.089, 3.24, 12.456], [2.549, 9.863, 10.908], [0.204, 7.961, 6.286], [2.353, 4.23, 9.817], [8.049, 2.128, 10.396], [6.114, 6.098, 12.275], [2.625, 0.731, 11.82], [0.853, 1.671, 13.806], [8.663, 4.085, 8.913], [7.009, 0.904, 10.084], [3.7, 9.717, 9.809], [9.198, 4.467, 11.466], [5.665, 4.602, 11.898], [1.886, 1.821, 9.158], [6.108, 3.472, 13.028], [9.102, 10.183, 6.491], [2.8, 1.732, 5.156], [9.939, 0.973, 8.72], [10.249, 8.051, 23.418], [5.323, 0.37, 20.206], [9.343, 1.81, 17.182], [6.748, 2.804, 23.42], [4.534, 5.461, 20.256], [1.502, 4.097, 23.792], [3.249, 1.328, 22.031], [7.786, 7.665, 18.828], [10.247, 9.303, 21.834], [3.249, 2.802, 23.418], [3.831, 4.272, 16.728], [10.116, 4.475, 19.574], [10.05, 4.108, 17.331], [1.384, 9.662, 18.604], [8.499, 1.658, 23.844], [3.249, 6.579, 22.032], [6.75, 6.578, 22.032], [8.497, 9.347, 23.792], [8.499, 5.466, 22.319], [1.592, 5.366, 20.289], [10.25, 6.581, 22.028], [1.498, 1.656, 23.842], [3.714, 0.972, 19.367], [8.089, 5.586, 16.784], [2.52, 8.079, 16.695], [9.528, 7.626, 19.789], [3.249, 8.052, 23.419], [4.998, 1.656, 23.844], [1.844, 0.432, 20.057], [9.858, 9.393, 18.694], [10.248, 1.33, 22.032], [4.801, 4.199, 14.956], [1.126, 3.065, 19.256], [4.999, 6.906, 23.844], [6.498, 6.59, 17.755], [6.748, 9.302, 21.836], [10.248, 4.053, 21.838], [7.734, 9.78, 16.571], [8.431, 0.266, 18.065], [7.89, 3.376, 17.196], [6.75, 8.051, 23.419], [4.798, 10.063, 16.24], [5.724, 4.654, 17.51], [4.994, 4.097, 23.793], [8.495, 4.098, 23.794], [4.682, 7.514, 18.515], [6.749, 1.329, 22.032], [4.756, 2.752, 19.956], [8.501, 6.906, 23.844], [4.999, 0.216, 22.319], [3.444, 9.763, 18.383], [1.453, 7.944, 19.674], [3.248, 4.052, 21.834], [3.126, 3.956, 19.743], [6.76, 2.194, 20.04], [1.497, 0.216, 22.317], [8.268, 3.492, 19.248], [4.998, 5.466, 22.32], [4.998, 9.346, 23.792], [8.497, 0.217, 22.319], [6.748, 4.051, 21.836], [0.565, 6.644, 15.948], [3.186, 6.884, 19.7], [1.497, 9.347, 23.79], [1.238, 0.546, 17.185], [8.745, 5.773, 20.329], [3.249, 9.301, 21.835], [10.249, 2.802, 23.42], [0.949, 2.439, 17.325], [1.498, 5.467, 22.32], [1.497, 6.906, 23.844], [6.839, 1.774, 18.034], [10.498, 4.518, 13.821], [4.23, 8.669, 17.191], [2.984, 5.831, 15.714], [3.247, 2.627, 17.948], [4.379, 0.132, 14.615], [6.932, 2.908, 15.349], [2.121, 7.494, 14.242], [8.199, 9.122, 12.869], [5.561, 8.59, 11.765], [2.832, 9.99, 14.206], [1.197, 3.348, 14.196], [5.78, 7.765, 16.301], [1.922, 3.37, 15.79], [8.173, 0.69, 20.08], [10.288, 6.316, 18.505], [4.781, 1.83, 14.422], [5.689, 3.065, 14.467], [6.608, 9.787, 12.438], [9.844, 5.815, 16.884], [6.372, 9.332, 15.671], [3.004, 5.352, 18.249], [2.033, 6.994, 15.694]]}, "structure_after_r2SCAN": {"cell_angstrom": [10.5, 10.5, 29.0], "elements": "O O Si O O O O O O O Si O O O Si Si O O Si Si O O Si Si O O Si O Si Si O Si Si Si Si Si O Si Si O Si O Si O O O O O Si O O O O O O Si O O O O O O O Si O O Si O O O O O Hf O O Hf O O O O O Hf Hf Hf O Hf O O O O Hf O O O Hf O O Hf Hf O O O O O O O Hf O O O Hf Hf Hf O O O O O O O O Hf O O O Hf Hf Hf O Hf O Hf O O Hf O O O O Hf Hf Hf O O O Al O O Al O O O O O Al O O O O O P Al Al Al O P", "tags": "0101110100101101000010010111110001110000000001010000111101111101111110002112122122111122222122111122112112122111211221212211211212222112112212211111111111111111111111", "positions_angstrom": [[8.918, 8.432, 8.334], [2.345, 8.6, 11.98], [9.775, 1.052, 7.1], [7.779, 10.038, 9.926], [9.656, 8.491, 10.879], [6.138, 0.699, 11.473], [4.837, 8.443, 7.932], [9.517, 6.796, 12.807], [6.283, 1.078, 8.548], [0.777, 1.049, 6.513], [5.95, 7.278, 11.104], [5.702, 6.305, 5.504], [1.121, 10.013, 10.057], [4.932, 6.695, 9.947], [7.134, 6.383, 6.376], [1.682, 8.881, 13.444], [3.78, 4.45, 5.249], [2.109, 9.531, 5.388], [1.842, 8.138, 6.23], [5.511, 2.351, 7.902], [0.114, 9.205, 13.234], [2.535, 3.349, 7.203], [4.111, 5.93, 5.9], [8.086, 3.752, 10.397], [6.579, 3.515, 7.68], [5.658, 9.869, 14.125], [0.642, 1.018, 9.739], [3.935, 4.738, 11.726], [9.391, 8.403, 12.478], [8.428, 8.586, 9.84], [4.159, 5.885, 7.523], [8.142, 3.76, 7.402], [2.794, 3.078, 8.772], [1.385, 1.7, 12.313], [2.369, 4.518, 11.396], [10.117, 5.345, 12.413], [8.94, 2.442, 6.801], [2.239, 0.499, 6.086], [9.228, 8.556, 6.744], [8.087, 7.658, 5.974], [5.133, 6.892, 8.367], [8.111, 5.044, 6.376], [3.501, 2.99, 5.938], [4.367, 2.756, 8.971], [4.866, 2.257, 6.428], [0.261, 1.727, 11.153], [2.849, 6.98, 5.581], [6.519, 4.186, 10.695], [3.508, 9.333, 8.262], [3.264, 0.193, 7.368], [6.653, 6.576, 7.918], [2.259, 8.384, 7.799], [7.377, 7.458, 10.348], [1.138, 5.521, 11.73], [2.023, 3.259, 12.471], [2.467, 9.821, 10.933], [0.204, 7.961, 6.286], [2.297, 4.21, 9.816], [7.989, 2.139, 10.401], [6.038, 6.132, 12.273], [2.577, 0.7, 11.844], [0.778, 1.662, 13.784], [8.663, 4.085, 8.913], [6.962, 0.904, 10.101], [3.623, 9.666, 9.833], [9.097, 4.49, 11.448], [5.551, 4.644, 11.913], [1.911, 1.796, 9.152], [5.837, 3.578, 13.142], [9.102, 10.183, 6.491], [2.8, 1.732, 5.156], [9.939, 0.973, 8.72], [9.637, 8.089, 23.528], [4.722, 0.393, 20.313], [8.787, 1.889, 17.317], [6.137, 2.841, 23.53], [3.94, 5.505, 20.365], [0.89, 4.134, 23.902], [2.637, 1.366, 22.141], [7.227, 7.733, 18.974], [9.636, 9.34, 21.944], [2.637, 2.84, 23.528], [3.323, 4.28, 16.832], [9.543, 4.534, 19.674], [9.518, 4.176, 17.422], [0.82, 9.707, 18.648], [7.887, 1.695, 23.954], [2.637, 6.617, 22.142], [6.138, 6.616, 22.142], [7.886, 9.384, 23.902], [7.888, 5.504, 22.43], [1.004, 5.413, 20.387], [9.638, 6.618, 22.138], [0.886, 1.693, 23.952], [3.133, 1.001, 19.466], [7.565, 5.67, 16.93], [2.031, 8.113, 16.72], [8.988, 7.694, 19.916], [2.637, 8.09, 23.529], [4.387, 1.694, 23.954], [1.269, 0.43, 20.137], [9.302, 9.466, 18.841], [9.637, 1.367, 22.142], [4.285, 4.116, 15.028], [0.542, 3.098, 19.359], [4.388, 6.944, 23.954], [5.959, 6.64, 17.917], [6.136, 9.339, 21.946], [9.636, 4.091, 21.948], [7.296, 9.788, 16.696], [7.883, 0.347, 18.19], [7.336, 3.458, 17.326], [6.138, 8.089, 23.529], [4.403, 10.083, 16.275], [5.212, 4.679, 17.622], [4.383, 4.134, 23.903], [7.884, 4.136, 23.904], [4.106, 7.573, 18.59], [6.137, 1.367, 22.142], [4.17, 2.788, 20.101], [7.89, 6.943, 23.954], [4.387, 0.253, 22.429], [2.889, 9.868, 18.37], [0.902, 8.001, 19.743], [2.637, 4.09, 21.944], [2.534, 3.976, 19.86], [6.17, 2.243, 20.154], [0.886, 0.254, 22.427], [7.693, 3.554, 19.373], [4.387, 5.504, 22.43], [4.386, 9.384, 23.902], [7.886, 0.255, 22.429], [6.137, 4.089, 21.946], [0.087, 6.661, 16.026], [2.603, 6.906, 19.767], [0.885, 9.384, 23.9], [0.618, 0.608, 17.27], [8.182, 5.832, 20.436], [2.637, 9.338, 21.945], [9.637, 2.84, 23.53], [0.401, 2.504, 17.414], [0.886, 5.504, 22.43], [0.886, 6.944, 23.954], [6.273, 1.828, 18.155], [10.356, 4.518, 13.783], [3.722, 8.736, 17.246], [2.508, 5.837, 15.804], [2.695, 2.663, 18.072], [4.098, 0.124, 14.615], [6.483, 2.96, 15.462], [1.681, 7.469, 14.284], [7.996, 9.082, 12.868], [5.416, 8.603, 11.748], [2.573, 9.931, 14.239], [1.002, 3.333, 14.215], [5.312, 7.771, 16.413], [1.484, 3.365, 15.892], [7.593, 0.751, 20.211], [9.725, 6.387, 18.61], [4.491, 1.803, 14.324], [5.29, 3.095, 14.514], [6.416, 9.787, 12.504], [9.329, 5.884, 16.987], [5.966, 9.304, 15.778], [2.453, 5.354, 18.341], [1.555, 7.003, 15.746]]}, "run_times": ["melt and quench of 2 cells with the learned potential PET-MAD, 64 runs (166 atoms): 2,057 to 5,194 s each on 4 vCPUs (AMD EPYC, Intel Xeon).", "r²SCAN relaxation, 127 runs (166 atoms): 99 to 726 s each on 16 vCPUs (AMD EPYC, Intel Xeon).", "HSE06 single point, 4 runs (166 atoms): 439 to 823 s each on 16 vCPUs (AMD EPYC, Intel Xeon)."]}